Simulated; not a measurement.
{"formula": "Zr3TiS8", "space_group": "R-3m", "property": "lattice thermal conductivity", "of": {"temperature_K": 300}, "method": {"name": "the phonons' Boltzmann equation with three-phonon, four-phonon and isotope scattering, and wave-like tunnelling between branches, on forces from r²SCAN+rVV10", "program": "The DFT code, phono3py 4.13 and FourPhonon 1.3, with our own scripts for the force constants", "known_error": "In our test of r²SCAN+rVV10 near 300 K on 14 crystals of layers or chains, and none of molecules, it was typically a factor of 1.4 from the measured value, and mostly too high."}, "notes": ["Zr and Ti are ordered here on sites with like surroundings, over which a real sample may mix them at random. The conductivity is the ordered model's. Scattering by disorder is left out, so the disordered alloy's may be several times lower, above all where it mixes unlike masses.", "The conductivity is a mean over directions, for the perfect lattice as it is at 0 K, whether or not that survives to this temperature.", "The force constants were fitted to the forces in 90 randomly displaced supercells, with Born charges found by perturbation theory with r²SCAN.", "Across weak bonds the value is the least sure: in three layered crystals, other random supercells moved it by 11 to 24%, and the ratio of the best direction to the worst by up to 37%.", "The strongest bonds set the cubic forces' share, which says little of a loosely held atom.", "The carriers' medians are weighted by the heat that each mode carries, and that of the free path needn't be the product of the other two. These medians follow whichever modes still carry the heat, so more scattering can raise them.", "The carriers' speed along a direction is only its part that way, and the figures that name no direction are of the mean.", "Branches are counted from the lowest at each wavevector.", "The phonons' mesh has 729 wavevectors, and a listed mode's share of the heat is that of all its equivalent wavevectors together. The modes nearest Γ also stand for the longer waves that the mesh misses, so their shares, and those of the lowest frequencies, depend on the mesh.", "Tunnelling between branches is in the conductivity, and is left out of the shares of the heat and of the medians.", "An element's sites are numbered in the order in which the structure lists them.", "Wavevectors q are in the reciprocal axes of the conventional cell."], "caution": "Some of these results are doubtful; see the notes after them.", "structure": {"cell": {"a": 7.235, "c": 17.923}, "sites": [["Zr", "9d", 0.5, 0, 0.5], ["Ti", "3b", 0, 0, 0.5], ["S", "6c", 0, 0, 0.2482], ["S", "18h", 0.16, 0.84, 0.5792]], "relaxed_in": "r²SCAN+rVV10", "starting_structure": "a calculated one from the Alexandria database"}, "values": {"conductivity_W_per_m_K": 5.3, "conductivity_by_axis_W_per_m_K": {"a": 7.1, "b": 7.1, "c": 1.7}, "isotopically_pure_conductivity_W_per_m_K": 5.4, "conductivity_in_100_nm_grains_W_per_m_K": 3.2, "conductivity_by_axis_within_one_100_nm_grain_W_per_m_K": {"a": 4.3, "b": 4.3, "c": 0.94}, "frequency_below_which_heat_is_carried_in_100_nm_grains_cm-1": {"50%": 57, "90%": 142}, "percent_of_heat_by_the_lowest_three_branches_in_100_nm_grains": 50, "lattice_thermal_diffusivity_mm2_per_s": 3.2, "isochoric_heat_capacity_MJ_per_m3_K": 1.65, "heat_carriers": {"median_free_path_nm": 77, "median_speed_km_per_s": 3.7, "median_lifetime_ps": 21, "percent_of_heat_capacity_that_carries_half_the_heat": 0.58}, "heat_carriers_along_the_best_direction": {"median_speed_km_per_s": 3.5, "median_lifetime_ps": 21, "percent_of_heat_capacity_that_carries_half_the_heat": 0.41}, "heat_carriers_along_the_worst_direction": {"median_speed_km_per_s": 2.1, "median_lifetime_ps": 30, "percent_of_heat_capacity_that_carries_half_the_heat": 0.1}, "frequency_below_which_heat_is_carried_cm-1": {"50%": 40, "90%": 125}, "percent_of_heat_by_frequency_cm-1": {"0 to 40": 51, "40 to 60": 16, "60 to 80": 9, "80 to 100": 6, "100 to 120": 5, "120 to 140": 5, "140 to 160": 2, "over 160": 5}, "percent_of_heat_by_branch": {"1": 21, "2": 24, "3": 23, "4": 2, "5": 7, "6": 6, "7 to 36": 17}, "modes_that_carry_the_most_heat": [{"branch": 3, "at": "q = (1/9, 0, 0)", "equivalent_wavevectors": 6, "frequency_cm-1": 37, "speed_km_per_s": 6.2, "lifetime_ps": 40, "percent_of_heat": 6.4}, {"branch": 3, "at": "q = (1/9, 0, 1/3)", "equivalent_wavevectors": 6, "frequency_cm-1": 38, "speed_km_per_s": 6.0, "lifetime_ps": 36, "percent_of_heat": 5.2}, {"branch": 3, "at": "q = (0, 1/9, 1/3)", "equivalent_wavevectors": 6, "frequency_cm-1": 38, "speed_km_per_s": 6.0, "lifetime_ps": 35, "percent_of_heat": 5.0}, {"branch": 2, "at": "q = (1/9, 0, 0)", "equivalent_wavevectors": 6, "frequency_cm-1": 23, "speed_km_per_s": 3.7, "lifetime_ps": 68, "percent_of_heat": 4.0}, {"branch": 2, "at": "q = (0, 1/9, 1/3)", "equivalent_wavevectors": 6, "frequency_cm-1": 24, "speed_km_per_s": 3.6, "lifetime_ps": 57, "percent_of_heat": 3.0}, {"branch": 2, "at": "q = (1/9, 0, 1/3)", "equivalent_wavevectors": 6, "frequency_cm-1": 23, "speed_km_per_s": 3.5, "lifetime_ps": 57, "percent_of_heat": 2.9}, {"branch": 3, "at": "q = (0, 1/9, 2/3)", "equivalent_wavevectors": 6, "frequency_cm-1": 41, "speed_km_per_s": 4.7, "lifetime_ps": 27, "percent_of_heat": 2.0}, {"branch": 2, "at": "q = (1/9, 0, 4/3)", "equivalent_wavevectors": 6, "frequency_cm-1": 41, "speed_km_per_s": 5.4, "lifetime_ps": 21, "percent_of_heat": 1.9}], "heat_capacity_weighted_anharmonic_linewidth_percent_of_frequency": 5.6, "cubic_forces_at_classical_thermal_displacements_percent_of_harmonic": 18, "four_phonon_percent_of_heat_carrying_phonons_scattering": 15, "tunnelling_percent_of_conductivity": 5}, "ground_state": {"method": "r²SCAN+rVV10", "program": "dft", "energy_above_hull_meV_per_atom": 26, "magnetic_order": "none"}, "notes_on_the_results": {"notes": ["The conductivity would be 22% higher without four-phonon scattering, and 2% lower in the relaxation-time approximation.", "Our own correction for the longest sound waves, which phono3py's mesh samples poorly, gives 12% of the conductivity.", "The grains' walls are taken to scatter every phonon. The conductivity in grains includes 0.28 W/(m K) of tunnelling, which was calculated again with the walls' scattering added to the modes' widths. The values by axis within one grain include tunnelling.", "Tunnelling isn't calculated again for the mean values without four-phonon scattering and with one isotope of each element, but is held at 0.28 W/(m K).", "By the fitted force constants, the lowest optical mode at Γ is 57 cm⁻¹, moving the atoms mostly along c, with 81% of its kinetic energy on Zr and 14% on S; and the lowest mode of the waves that double the cell, at q = (0, 0, 3/2), is 19 cm⁻¹, moving the atoms mostly perpendicular to c, with 49% of its kinetic energy on Zr and 42% on S (32% on S2 and 11% on S1). Under 40 cm⁻¹ the fit can be off by tens of cm⁻¹, and can hide a weak instability. A mode can be low because its atoms are heavy, so these shares needn't show which atom is held most loosely.", "At 300 K its phonons are strongly damped. Heat then also shifts their frequencies, which is left out, and can change the value by a third or more.", "A separate calculation of its harmonic spectrum, by frozen waves, found no imaginary mode at its own wavevectors.", "The remaining notes are on the crystal's structure and ground state.", "The crystal's relaxation began in space group C2/m with 12 atoms in the primitive cell, and ended within 0.03 Å of the higher symmetry of space group R-3m.", "At its size, the gap in r²SCAN+rVV10 is typically 20 to 40% too narrow, by our tests, and can be under half the real one."]}, "run_times": {"this_property": ["Drawing of randomly displaced supercells: 2 s on 4 vCPUs (AMD EPYC).", "r²SCAN+rVV10 single point, 94 runs: from 7 s (36 atoms, 12 k-points) to 21 s (60 atoms, 2×2×2 k-mesh) on 16 vCPUs (AMD EPYC), summing to 21 min.", "r²SCAN DFPT permittivity and Born charges with their ground state (12 atoms, 100 k-points, 480-point k-mesh for the field's response in a reduced basis, 1,120-point k-mesh for the sum of the electric susceptibility): 7.2 min on 16 vCPUs (AMD EPYC).", "phono3py and FourPhonon, phonon Boltzmann transport with three-phonon scattering and randomly sampled four-phonon processes, after a fit of force constants to given forces (12 atoms, 729 three-phonon q-points): 3.5 min on 16 vCPUs (AMD EPYC).", "Together these used 8.6 vCPU-hours."]}}